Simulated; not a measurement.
{"formula": "Ba3ZnSi3", "space_group": "Imm2", "property": "orbital make-up of the electronic states", "method": {"name": "r²SCAN, with Löwdin's projections of the states", "program": "our DFT code", "known_error": "In our tests on 61 crystals, our DFT code and VASP agreed within 0.05 eV on a centre and 1 point on a share nine times in ten, but another choice of orbitals often changes a share by 10 to 60% of itself, and typically moves a centre by 0.1 eV, or by 0.3 for an early metal's d and 0.7 for a metal's p."}, "notes": ["Our DFT code projects the states on free atoms' orbitals, made orthogonal by Löwdin's method, and our own script averages over energy, so counts and shares are approximate.", "A shell's centre is the mean energy of the middle 80% of its filled states, over all its element's atoms, and its marks are the means around their 10% and 90% points. Its count includes its share of the bonds, so a formally empty shell has one too.", "In our tests against measurement (in arXiv:1505.05245 and arXiv:2007.11150), r²SCAN put the d states of Zn and Cd 1.6 to 3.2 eV too high.", "Energies are from the Fermi level, and states are counted down to −17 eV. A shell may have gaps between its marks, so its centre is a mean and needn't be a level. Weight in a distant band can pull a mark far out, and the centre too.", "Densities of states are of both spins, and are converged to about 5%, except beside narrow peaks and in dips. Those at the Fermi level are averaged over about 0.1 eV, so beside a steep edge they take in its tail.", "The rest of the states lies in shells that aren't named, such as most elements' outer s, or in no orbital, as between the atoms. Most metals' empty p shells aren't projected on, so their neighbours' counts and shares take in part of that weight.", "The empty d shell of Ba is projected on for the shares, and not for the counts.", "The d shell of Ba is wide enough to take in part of the neighbours' states, so its weight at the Fermi level can be too high.", "These states are calculated without spin–orbit coupling, which would split Ba 5p."], "structure": {"cell": {"a": 4.231, "b": 5.012, "c": 19.593}, "sites": [["Ba", "2a", 0, 0, 0], ["Ba", "2a", 0, 0, 0.3655], ["Ba", "2b", 0, 0.5, 0.6774], ["Zn", "2b", 0, 0.5, 0.2446], ["Si", "2a", 0, 0, 0.5496], ["Si", "2a", 0, 0, 0.8094], ["Si", "2b", 0, 0.5, 0.1184]], "relaxed_in": "r²SCAN", "starting_structure": "a calculated one from the Alexandria database"}, "values": {"filled_shells": {"Ba 5p": {"electrons_per_atom": 6.0, "centre_eV": -13.97, "lower_mark_eV": -14.4, "upper_mark_eV": -13.5}, "Zn 3d": {"electrons_per_atom": 10.0, "centre_eV": -7.45, "lower_mark_eV": -7.8, "upper_mark_eV": -7.0}, "Si 3p": {"electrons_per_atom": 3.8, "centre_eV": -2.08, "lower_mark_eV": -6.1, "upper_mark_eV": -0.7}}, "states_at_the_fermi_level_per_eV_per_atom": 0.21, "mean_states_per_eV_per_atom_in_ranges_from_the_fermi_level": {"−1.5 to 0 eV": 0.59, "−0.3 to 0 eV": 0.15, "0 to 0.3 eV": 0.36, "0 to 1.5 eV": 0.58}, "shares_at_the_fermi_level_percent": {"Ba 5d": 63, "Si 3p": 18, "the rest": 19}, "states_at_the_fermi_level_per_eV_per_atom_of_its_element": {"Ba 5d": 0.31, "Zn 3d": 0.002, "Si 3p": 0.088}}, "ground_state": {"method": "r²SCAN", "program": "our DFT code", "energy_above_hull_meV_per_atom": 12, "magnetic_order": "none"}, "notes_on_the_results": {"notes": ["Within 1.5 eV of the Fermi level the density of states, per eV and atom and averaged over about 0.1 eV, is highest (1.05) at −1.10 eV. It stays above half of that from −1.43 to −0.53 eV. Within 1.5 eV of the Fermi level it is lowest (0.15) at −0.15 eV."]}, "run_times": {"this_property": ["Our DFT code, r²SCAN single point with density of states, 2 runs (7 atoms, 9×9×9 k-mesh, 16×16×16 k-mesh for the density of states): 62 to 75 s each on 16 vCPUs (AMD EPYC).", "Of these, the runs added for the analysis of the shells (methods run: r²SCAN) used 20 vCPU-minutes.", "Of these, the runs added for the analysis of the Fermi level (methods run: r²SCAN) used 17 vCPU-minutes.", "A calculation may also rest on runs that weren't added for it."]}}